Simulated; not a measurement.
{"formula": "MgTa2Ni9", "space_group": "P4/mmm", "property": "optical response and colour of a metal", "method": {"name": "r²SCAN", "program": "dft", "known_error": "In our tests on 21 metals, its reflectance near 633 nm missed the measured one by 4 percentage points in the median, but by 19 to 28 in copper, TiN and AuAl₂, and in an earlier test by 38 in VN."}, "notes": ["The spectrum is that of independent particles, without local fields or spin–orbit coupling. The free electrons' damping isn't calculated, but taken as 0.1 eV. The transitions between bands are smeared by 0.1 eV, and their lifetimes, which would smooth peaks and dips, are left out.", "A reflectance is a flat surface's at normal incidence, and the colour is that of its mirror reflection in daylight. They and ε are means over polarisations. The film is free-standing and has that mean ε, and the sunlight is AM1.5G. The sphere is far smaller than the wavelength, and a value for a range is a mean over photon energy.", "The lowest plasmon is taken as the first energy at which ε₁ rises through zero with an ε₂ under 2, or under 5 if that zero is sharp. The strongest peak of energy loss can lie far higher. Over 8 eV ε₁ often grazes zero, so the plasmon can be many eV wide, and another zero could have counted. Its energy hasn't been tested against measurement."], "structure": {"cell": {"a": 3.632, "c": 10.818}, "sites": [["Mg", "1a", 0, 0, 0], ["Ta", "2g", 0, 0, 0.3269], ["Ni", "1c", 0.5, 0.5, 0], ["Ni", "2e", 0, 0.5, 0.5], ["Ni", "2h", 0.5, 0.5, 0.3362], ["Ni", "4i", 0, 0.5, 0.1694]], "relaxed_in": "r²SCAN", "starting_structure": "a calculated one from the Alexandria database"}, "values": {"unscreened_plasma_energy_of_free_electrons_eV": 2.17, "least_unscreened_plasma_energy_over_polarisations_eV": 1.68, "polarisation_of_plasmon_and_onset": "across c", "lowest_plasmon_eV": 16.14, "interband_onset_eV": null, "reflectance_percent": {"450 nm": 63, "550 nm": 62, "633 nm": 62, "650 nm": 62}, "permittivity_at_633_nm": {"ε1": 5.8, "ε2": 39}, "interband_ε2": {"0.5 eV": 8.4, "0.75 eV": 19, "1 eV": 38, "1.25 eV": 47, "1.5 eV": 56, "2 eV": 39, "3 eV": 23, "5 eV": 7.8}, "colour_CIELAB": {"L*": 83, "a*": 1, "b*": 0, "C*": 1}, "sunlight_absorbed_by_an_opaque_piece_percent": 38, "daylight_through_a_10_nm_film_percent": 12, "width_of_hyperbolic_range_eV": 0.0, "absorption_of_a_small_sphere_in_water_um2_per_um3": {"400 to 700 nm": 8.8, "700 to 1350 nm": 2.1}, "mean_interband_ε2_from_800_to_2500_nm": 35}, "ground_state": {"method": "r²SCAN", "program": "dft", "energy_above_hull_meV_per_atom": 6, "magnetic_order": "none"}, "notes_on_the_results": {"notes": ["The free electrons' plasma energy is 2.17 eV (2.4 across c and 1.7 along c). The plasmon is given for light polarised across c, where the crystal conducts best. That polarisation's ε₁ first rises through zero at 0.33 eV, but with an ε₂ of 20 that is too damped to count as a plasmon. The lowest zero that is sharp, or has little loss, is the plasmon at 16.14 eV.", "Up to 8 eV, the mean ε₂ of the transitions between bands has a local peak of 57 at 1.4 eV. For light polarised across c, the ε₂ of the transitions between bands is already over 1 at 0.3 eV, the lowest energy that is looked at, so no onset is given. A clear window, in which it stays under 1 just above the plasmon, is looked for only where the plasmon lies under 5 eV.", "At 633 nm, depending on the polarisation, it reflects 60% across c and 65% along c, a contrast of 4 points by the unrounded values.", "The absorption of a small sphere of it in water has no strong, clear peak between 0.5 and 5 eV, but rises to 67 μm² per μm³ by 5 eV. The sphere's plasmon needs ε₁ near −3.5 and a small ε₂.", "From 2.27 eV to 2.54 eV, ε₁ is negative for one polarisation and positive for another, and that is the widest of several such stretches. But to count as hyperbolic it has to be larger in size than ε₂ in both, and no such range is 0.05 eV wide. Within that stretch it comes nearest at 2.40 eV, where ε is 1.2 + 30i across c and −5.6 + 31i along c."]}, "run_times": {"this_property": ["r²SCAN single point with independent-particle optics (12 atoms, 432 k-points, 203 bands, k·p interpolation between the k-points): 3.8 min on 4 vCPUs (AMD EPYC)."]}}